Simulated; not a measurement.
{"material": "amorphous Ge₂₄As₁₄Sb₆Te₅₆", "family": "selector and phase-change alloys", "design": {"base": "Te", "second": "Sb", "second_percent": 6, "third": "As", "third_percent": 14, "fourth": "Ge", "fourth_percent": 24}, "nominal_atomic_percent": {"As": 14.0, "Ge": 24.0, "Sb": 6.0, "Te": 56.0}, "method": "One cell of this glass, which learned potentials quenched from the melt and DFT then relaxed. One cell's values scatter about the glass's. The melts were cooled under a load, which was chosen to bring six trial glasses near their measured densities. So fast a quench leaves more disorder than a real glass has, and the composition may really crystallise or unmix. VASP then calculated the cells in r²SCAN+rVV10 at one k-point, without spin. A cell counts as relaxed if no force is over 0.15 eV/Å. A learned potential proposes how the ions follow a strain or a field, and directions in which it slides are pinned. That can leave one cell's modulus a fifth too high. The moduli are Voigt's averages, an upper bound. Neighbours are counted within 0.4 Å of the sum of their covalent radii but not across four-membered rings, and their means are over the atoms. The mean bond length averages each kind of bond's median. The formation energy is from the elements' crystals and molecules, whose runs had their own cutoff and k-meshes, with no correction. The electrons' responses are plain r²SCAN's. The spectrum is of independent electrons on a finer mesh, with the empty bands raised by HSE06's shift. Tauc's line is fitted where α is 100,000 to 400,000 per cm. The index is at 1550 nm, from that spectrum alone. The index leaves out the defects' absorption, below the Tauc gap or under 0.25 eV in r²SCAN. A nearly gapless cell's index can be a fifth from the others'.", "check_against_measurements": {"summary": "Against measurements on chalcogenide films and glasses, this method's mean error, and its root-mean-square error in a change, were: density 3% low and 4% (32 cases, and 1 with no value); Young's modulus 14% low and 20% (32 cases); index 7% high and 11% (18 cases); dielectric constant κ 4% high and 24% (8 cases, and 2 with no value); Tauc gap 22% low and 29% (27 cases). Over amorphous materials of all sorts, they were 1% high and 2% for 50 bond lengths, and 1% high and 13% for 53 coordination numbers. Between like materials the Tauc gap did no better than predicting no change. There were too few cases to judge dielectric constant κ. No formation energy or thermal conductivity was compared.", "properties": {"density": {"bar": "met", "least_change_taken_as_resolved": "10%"}, "Young's modulus": {"bar": "missed, with an error in a change of 20%, against a bar of 13% and 44% for predicting no change", "least_change_taken_as_resolved": "22%"}, "refractive index": {"bar": "missed, with an error in a change of 11%, against a bar of 3.5% and 22% for predicting no change", "least_change_taken_as_resolved": "13%"}, "mean bond length": {"bar": "missed, with an error in a change of 2.7% among films, against a bar of 2% and 22% for predicting no change", "least_change_taken_as_resolved": "4%"}, "mean coordination number": {"bar": "missed, with an error in a change of 13% (15% among films), against a bar of 10% and 69% for predicting no change", "least_change_taken_as_resolved": "17%"}}, "failed": {"Tauc gap, between like materials": "an error in a change of 29%, against a bar of 9% and 24% for predicting no change"}}, "atoms_in_the_cell": {"As": 14, "Ge": 24, "Sb": 6, "Te": 56}, "density_g_per_cm3": 5.439, "youngs_modulus_gpa": 22.947, "mean_coordination": 2.7, "mean_bond_length_angstrom": 2.673, "formation_energy_ev_per_atom": 0.049, "refractive_index": 4.355, "tauc_gap_ev": 0.63, "bulk_modulus_gpa": 18.123, "shear_modulus_gpa": 8.901, "hse06_gap_between_levels_at_gamma_ev": 0.382, "failures": ["It gave no response to a field. Its gap in r²SCAN is under 0.25 eV, which is too narrow for a finite field."], "structure_from_the_learned_potential": {"cubic_cell_side_angstrom": 14.726, "positions_angstrom": {"As": [[0.336, 8.811, 1.494], [6.283, 9.66, 4.333], [7.346, 4.902, 11.353], [4.928, 13.139, 5.243], [13.611, 7.023, 2.478], [11.412, 11.861, 10.636], [9.577, 11.347, 12.323], [5.751, 13.113, 13.609], [13.722, 5.576, 0.464], [1.234, 11.364, 13.768], [11.259, 4.46, 10.138], [14.202, 9.554, 14.009], [7.576, 8.697, 10.368], [9.962, 12.044, 8.627]], "Ge": [[2.734, 9.755, 6.215], [11.706, 2.363, 8.841], [4.967, 12.234, 1.123], [0.464, 6.554, 6.305], [5.167, 5.471, 13.295], [9.124, 5.038, 13.065], [11.047, 9.737, 4.087], [14.491, 1.42, 1.986], [8.534, 1.387, 1.325], [1.469, 2.508, 9.498], [5.479, 3.273, 8.283], [10.858, 13.044, 0.422], [9.756, 8.992, 11.438], [13.492, 10.592, 7.589], [7.954, 12.785, 3.025], [2.209, 6.026, 9.283], [9.705, 14.434, 9.175], [5.645, 11.174, 12.096], [1.221, 4.516, 0.877], [11.077, 7.289, 7.506], [6.804, 3.069, 4.663], [6.825, 3.205, 0.834], [3.014, 14.464, 8.133], [0.227, 12.574, 0.934]], "Sb": [[4.434, 6.386, 5.111], [8.981, 6.177, 4.156], [3.39, 1.04, 0.446], [14.351, 0.077, 6.63], [13.439, 4.018, 4.327], [3.291, 8.318, 12.638]], "Te": [[2.566, 4.609, 7.17], [10.366, 2.762, 13.298], [3.148, 10.181, 0.388], [13.983, 2.824, 7.67], [11.097, 7.685, 2.221], [10.882, 5.025, 5.926], [10.458, 13.403, 2.965], [11.82, 0.39, 10.533], [0.701, 11.812, 6.184], [6.393, 0.043, 2.348], [4.131, 1.397, 9.854], [5.374, 2.752, 13.367], [3.316, 13.905, 13.043], [13.171, 14.25, 14.69], [3.436, 10.587, 10.865], [11.982, 9.336, 10.063], [12.846, 1.224, 4.284], [7.415, 14.709, 10.44], [0.476, 7.881, 12.308], [4.409, 6.426, 10.554], [5.702, 7.587, 2.819], [7.262, 11.834, 10.149], [3.195, 6.126, 0.476], [1.893, 7.856, 4.402], [9.136, 2.695, 3.615], [0.437, 0.641, 11.187], [12.982, 6.088, 9.063], [1.74, 14.083, 2.427], [3.832, 11.059, 4.004], [7.728, 5.647, 0.45], [9.191, 14.096, 13.533], [12.783, 3.747, 12.149], [2.299, 0.883, 5.919], [1.066, 4.566, 11.147], [5.06, 3.613, 2.775], [0.799, 13.433, 9.183], [5.303, 8.508, 6.817], [11.012, 10.578, 14.464], [9.895, 1.401, 7.2], [7.942, 2.939, 9.695], [13.936, 10.865, 2.642], [8.342, 6.343, 9.433], [4.519, 12.386, 7.723], [12.868, 8.562, 5.855], [7.227, 10.703, 1.634], [12.328, 3.721, 1.686], [7.482, 12.423, 5.572], [8.861, 8.73, 5.437], [11.78, 12.499, 6.792], [7.041, 5.197, 6.148], [6.674, 8.855, 12.919], [10.79, 7.014, 12.818], [1.098, 8.213, 8.434], [1.149, 2.384, 14.057], [6.05, 1.364, 6.457], [1.471, 3.477, 3.267]]}}, "structure_relaxed_by_dft": {"cubic_cell_side_angstrom": 14.823, "positions_angstrom": {"As": [[0.284, 8.862, 1.418], [6.218, 9.69, 4.352], [7.528, 5.096, 11.358], [4.911, 13.178, 5.382], [13.661, 7.065, 2.42], [11.684, 11.937, 10.733], [9.893, 11.414, 12.473], [5.799, 13.157, 13.663], [13.803, 5.589, 0.419], [1.152, 11.431, 13.825], [11.347, 4.548, 10.12], [14.221, 9.597, 14.036], [8.108, 9.008, 10.501], [10.04, 12.055, 8.874]], "Ge": [[2.755, 9.769, 6.289], [11.749, 2.429, 8.843], [4.988, 12.268, 1.065], [0.585, 6.463, 6.356], [5.298, 5.505, 13.168], [9.338, 5.176, 13.08], [11.2, 9.808, 4.203], [14.558, 1.514, 1.998], [8.112, 1.373, 1.508], [1.429, 2.382, 9.62], [5.586, 3.358, 8.279], [10.917, 13.377, 0.813], [10.242, 9.083, 11.643], [13.589, 10.618, 7.542], [7.913, 12.817, 3.189], [2.349, 5.963, 9.337], [9.728, 14.513, 9.236], [5.618, 11.266, 12.088], [1.246, 4.578, 0.878], [11.235, 7.304, 7.506], [6.896, 3.058, 4.631], [6.767, 3.271, 0.626], [2.831, 14.477, 8.075], [0.146, 12.645, 0.933]], "Sb": [[4.426, 6.357, 4.883], [9.056, 6.349, 4.145], [3.293, 0.985, 0.416], [14.232, 14.823, 6.606], [13.546, 4.085, 4.409], [3.344, 8.348, 12.817]], "Te": [[2.677, 4.62, 7.156], [10.574, 2.91, 13.359], [3.086, 10.258, 0.389], [14.095, 2.798, 7.695], [11.147, 7.811, 2.25], [10.904, 5.049, 5.913], [10.432, 13.47, 3.349], [11.786, 0.505, 10.603], [0.603, 11.977, 6.137], [6.179, 14.754, 2.579], [4.071, 1.321, 9.73], [5.427, 2.761, 13.269], [3.349, 14.008, 13.066], [13.187, 14.478, 0.061], [3.345, 10.595, 11.001], [12.32, 9.437, 10.083], [12.881, 1.264, 4.28], [7.4, 14.786, 10.592], [0.571, 7.755, 12.593], [4.536, 6.557, 10.581], [5.767, 7.689, 2.723], [7.061, 12.077, 10.045], [3.331, 6.011, 0.402], [1.91, 7.906, 4.414], [9.264, 2.588, 3.558], [0.554, 0.5, 11.315], [13.155, 6.089, 9.036], [1.741, 14.144, 2.357], [3.847, 11.1, 4.044], [7.939, 5.579, 0.444], [8.99, 14.606, 14.405], [12.916, 3.776, 12.089], [2.116, 0.831, 5.889], [1.249, 4.47, 11.208], [5.165, 3.615, 2.696], [0.669, 13.42, 9.189], [5.25, 8.383, 6.707], [11.078, 10.949, 14.759], [9.962, 1.355, 7.219], [8.062, 3.078, 9.773], [14.14, 10.926, 2.745], [8.37, 6.648, 9.424], [4.296, 12.359, 7.788], [13.077, 8.537, 5.845], [7.266, 10.76, 1.718], [12.462, 3.722, 1.717], [7.418, 12.38, 5.723], [8.978, 8.811, 5.538], [11.717, 12.418, 6.859], [7.067, 5.209, 6.088], [6.875, 9.0, 12.83], [11.041, 7.149, 13.192], [1.207, 8.143, 8.487], [1.052, 2.376, 14.18], [5.954, 1.412, 6.42], [1.467, 3.579, 3.313]]}}, "run_times": ["melt and quench on a learned NEP in LAMMPS, and an anneal on PET-MAD-S 1.6, 6 runs (100 atoms): 1,176 to 1,592 s each on 4 vCPUs (AMD EPYC).", "r²SCAN+rVV10 relaxation in VASP, 6 runs (100 atoms): 568 to 1,984 s each on 16 vCPUs (AMD EPYC, Intel Xeon).", "r²SCAN response to a field in VASP, with no result, 2 runs: 117 to 8,445 s each on 16 vCPUs (AMD EPYC).", "r²SCAN+rVV10 elastic constants in VASP, 6 runs (100 atoms): 879 to 2,001 s each on 16 vCPUs (AMD EPYC).", "HSE06 levels in VASP, 4 runs (100 atoms): 229 to 313 s each on 16 vCPUs (AMD EPYC).", "r²SCAN optical spectrum in VASP, 4 runs (100 atoms): 479 to 1,004 s each on 16 vCPUs (AMD EPYC, Intel Xeon).", "r²SCAN response to a field in VASP, 2 runs (100 atoms): 2,780 to 3,408 s each on 16 vCPUs (AMD EPYC, Intel Xeon).", "r²SCAN+rVV10 force constants in VASP, 2 runs (100 atoms): 700 to 1,342 s each on 16 vCPUs (AMD EPYC)."]}